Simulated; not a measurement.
{"formula": "Sr2RhTaO6", "space_group": "I4/m", "property": "phonon spectrum", "method": {"name": "harmonic phonons by finite displacements in r²SCAN", "program": "Our DFT code for the forces and phonopy 4.13 for the interpolation, with our own scripts for the force constants and sums", "known_error": "In our tests of r²SCAN, 11 of 136 crystals with a measured structure had an imaginary mode, and in 7 crystals whose lowest mode was at 20i to 73i cm⁻¹, VASP's lay within 9 cm⁻¹ of it."}, "notes": ["The force constants are from frozen waves at 4 distinct wavevectors, on a superlattice that is at least 11 Å across.", "The LO–TO splitting is from Born charges and ε∞ found by perturbation theory in our DFT code with r²SCAN.", "The zone's boundary is listed only where a wave doubles the cell.", "The dispersion's lines are in the reciprocal axes of the conventional cell, and run from Γ up to the wave that doubles the primitive cell. A point with * is interpolated, which is least sure for the lowest branches, and can make a real mode imaginary. At ζ = 0 the longitudinal modes have their shift for that direction. A mode with * that lies below the lowest calculated one may be the interpolation's own error.", "A negative frequency is an imaginary one.", "Wavevectors q are in the reciprocal axes of the conventional cell.", "The values leave out spin–orbit coupling.", "The remaining notes are on the crystal's structure and ground state.", "In our tests on compounds of Rh, Ir, Pd, Pt or Au with oxygen or a halogen, the gap in r²SCAN was typically 30 to 50% narrower than HSE06's, which may itself be too wide."], "caution": "Some of these results are doubtful; see the notes after them.", "structure": {"cell": {"a": 5.593, "c": 8.001}, "sites": [["Sr", "4d", 0, 0.5, 0.25], ["Rh", "2a", 0, 0, 0], ["Ta", "2b", 0, 0, 0.5], ["O", "4e", 0, 0, 0.2534], ["O", "8h", 0.2157, 0.2913, 0]], "relaxed_in": "r²SCAN", "starting_structure": "a calculated one, made by putting other elements into a structure from the Materials Project or the Crystallography Open Database and relaxing it with the learned potential PET-OMat"}, "values": {"has_imaginary_modes": true, "most_imaginary_frequency_cm-1": -38, "most_imaginary_at": "Γ", "highest_frequency_cm-1": 859, "optical_frequencies_at_gamma_cm-1": [-38, -38, 127, 127, 137, 137, 144, 149, 181, 255, 255, 256, 283, 283, 315, 347, 347, 358, 393, 398, 398, 588, 588, 594, 729, 732, 847], "frequencies_at_zone_boundary_cm-1": {"q = (1/2, 1/2, 0)": [-34, 87, 96, 99, 104, 132, 138, 149, 156, 161, 218, 229, 238, 247, 265, 305, 326, 333, 336, 343, 361, 363, 422, 427, 586, 588, 592, 730, 784, 842], "q = (1/2, 0, 1/2)": [82, 92, 99, 103, 117, 123, 157, 168, 172, 180, 182, 219, 228, 246, 251, 283, 298, 315, 321, 341, 389, 396, 414, 435, 664, 670, 688, 692, 783, 837], "q = (0, 0, 1)": [88, 88, 95, 95, 104, 127, 141, 141, 157, 219, 221, 221, 223, 223, 236, 321, 321, 326, 338, 338, 357, 357, 423, 430, 587, 587, 591, 729, 792, 840]}, "dispersion_cm-1": {"(ζ, 0, 0)": {"ζ = 0": [-38, -38, 0, 0, 0, 127, 137, 137, 144, 148, 149, 181, 255, 256, 279, 283, 289, 315, 347, 358, 393, 398, 398, 400, 588, 594, 729, 732, 761, 847], "ζ = 1/2*": [83, 85, 98, 109, 114, 131, 151, 165, 172, 174, 181, 194, 232, 245, 282, 291, 296, 320, 335, 348, 376, 387, 421, 426, 617, 663, 688, 704, 787, 859], "ζ = 1": [88, 88, 95, 95, 104, 127, 141, 141, 157, 219, 221, 221, 223, 223, 236, 321, 321, 326, 338, 338, 357, 357, 423, 430, 587, 587, 591, 729, 792, 840]}, "(ζ, ζ, 0)": {"ζ = 0": [-38, -38, 0, 0, 0, 127, 137, 137, 144, 148, 149, 181, 255, 256, 279, 283, 289, 315, 347, 358, 393, 398, 398, 400, 588, 594, 729, 732, 761, 847], "ζ = 5/24*": [-45, 67, 76, 104, 109, 125, 128, 137, 148, 154, 156, 203, 254, 268, 273, 283, 294, 304, 341, 352, 390, 396, 410, 410, 597, 605, 695, 743, 784, 853], "ζ = 1/4*": [-45, 74, 83, 113, 118, 123, 126, 138, 152, 157, 169, 208, 247, 268, 274, 286, 298, 302, 339, 350, 388, 394, 413, 414, 597, 605, 678, 743, 787, 854], "ζ = 1/2": [-34, 87, 96, 99, 104, 132, 138, 149, 156, 161, 218, 229, 238, 247, 265, 305, 326, 333, 336, 343, 361, 363, 422, 427, 586, 588, 592, 730, 784, 842]}, "(0, 0, ζ)": {"ζ = 0": [-38, -38, 0, 0, 0, 127, 127, 137, 137, 144, 164, 181, 255, 255, 282, 283, 283, 315, 347, 347, 393, 398, 398, 413, 588, 588, 729, 732, 771, 847], "ζ = 1/2*": [58, 58, 108, 108, 108, 126, 126, 126, 148, 155, 155, 199, 241, 256, 256, 284, 284, 320, 335, 335, 394, 394, 409, 422, 587, 587, 676, 729, 790, 833], "ζ = 1": [88, 88, 95, 95, 104, 127, 141, 141, 157, 219, 221, 221, 223, 223, 236, 321, 321, 326, 338, 338, 357, 357, 423, 430, 587, 587, 591, 729, 792, 840]}}, "density_of_states": {"bin_width_cm-1": 50, "percent_of_modes": [1, 10, 13, 12, 9, 10, 11, 7, 7, 0, 0, 2, 5, 3, 3, 3, 3, 1], "percent_imaginary": 0.2}, "mean_frequency_cm-1": null, "zero_point_energy_meV_per_atom": null, "vibrational_entropy_J_per_K_mol_atoms": null, "isochoric_heat_capacity_J_per_K_mol_atoms": null}, "ground_state": {"method": "r²SCAN", "program": "our DFT code", "energy_above_hull_meV_per_atom": 0, "magnetic_order": "none"}, "notes_on_the_results": {"notes": ["There are imaginary modes at 2 of the 4 wavevectors that were calculated. The lowest calculated mode is 38i cm⁻¹ at Γ. It has 94% of its kinetic energy on O. O moves furthest. So the crystal would distort at 0 K, unless zero-point motion prevents it. Heat can make such a structure stable, which harmonic phonons can't show.", "The optical frequencies at Γ are without the shift of the longitudinal modes, which takes none above the highest.", "The sums over the modes don't count as values, since they need every mode to be real. With every imaginary mode, which is 0.2% of all, taken as a real one of the same size, the sums over the zone give a mean frequency of 327 cm⁻¹, a zero-point energy of 60.7 meV per atom, and at 298 K an entropy of 22.5 and a heat capacity of 19.8 J/(K·mol of atoms). The lowest gap in the spectrum runs from 435 to 586 cm⁻¹."]}, "run_times": {"this_property": ["Our DFT code, r²SCAN single point, 13 runs (10 atoms, 6×6×6 k-mesh): 13 to 36 s each on 4 vCPUs (AMD EPYC), summing to 6.9 min.", "Our DFT code, r²SCAN single point, 34 runs (20 atoms, 108 k-points): 13 to 21 s each on 16 vCPUs (AMD EPYC), summing to 9.5 min.", "Our DFT code, r²SCAN DFPT permittivity and Born charges with their ground state (10 atoms, 5×5×5 k-mesh, further k-points of its own for the field's response): 17 s on 16 vCPUs (AMD EPYC).", "phonopy, phonon spectrum and thermal properties from given force constants (10 atoms): 4 s on 4 vCPUs (Intel Xeon).", "phonopy, phonon density of states from given force constants (10 atoms): 3 s on 4 vCPUs (Intel Xeon).", "phonopy, phonon dispersion from given force constants (10 atoms): 1 s on 4 vCPUs (Intel Xeon).", "Together these used 3.1 vCPU-hours."]}}